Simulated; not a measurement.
{"series": "Guests as interstitials at the Σ5 (210)[001] symmetric tilt boundary of Si (diamond)", "what_changes": "the guest or its charge", "about": "These values are gathered from the members' own records, and the series may have further members that aren't given here. A pair of members is compared in the methods that have both. The methods disagree on it if two put it in opposite orders, each by more than any stated margin, and it's otherwise too close to tell if one is within that margin. Signs are counted likewise. A percentage is null where the mean size is within the margin. Agreement between methods doesn't show that they're right.", "quantities": [{"quantity": "segregation energy, in eV: the guest's lowest form at the boundary less its lowest in the bulk, so negative where it's bound", "methods_and_checks": ["r²SCAN relaxations, from a learned potential's search, with the other methods as single points on those structures, scaled to their own lattices. They're at 0 K, with one guest in a small periodic cell. DD-PBE0 is the dielectric-dependent hybrid, with 8.5% of exact exchange, from r²SCAN's ε∞ of the crystal. A guest is kept to its named sort of site, in the bulk too, though it may prefer another. In our tests on 11 cases in semiconductors, twice the area moved the lowest segregation energy by 0.02 eV on average (5% of the mean size, and at most 0.15 eV). Harder searches on other potentials found a form over 0.05 eV lower, in the bulk or at the boundary, in none of 20 random cases. Too few measurements could be compared to pass or fail our segregation energies in semiconductors. The mean error of r²SCAN was 0.62 eV for 3 enthalpies in polycrystalline Si (52% of their size, with all of ours too weakly bound). The median of three of our higher-energy boundaries stood for a polycrystal."], "members": [{"member": "H as an interstitial, at charge 0", "r²SCAN": -0.41, "HSE06": -0.42, "DD-PBE0": -0.38, "PBEsol": -0.29}, {"member": "H as an interstitial, at charge +1", "r²SCAN": -0.38, "HSE06": -0.36, "DD-PBE0": -0.35, "PBEsol": -0.35}, {"member": "O as an interstitial, at charge 0", "r²SCAN": -0.82, "HSE06": -0.81, "DD-PBE0": -0.77, "PBEsol": -0.73}, {"member": "Cu as an interstitial, at charge 0", "note": "In DD-PBE0, in the perfect crystal and at the boundary, the program questioned a state or an energy (uneven_filling).", "r²SCAN": -0.43, "HSE06": -0.48, "DD-PBE0": -0.44, "PBEsol": -0.37}, {"member": "Cu as an interstitial, at charge +1", "r²SCAN": -0.48, "HSE06": -0.51, "DD-PBE0": -0.48, "PBEsol": -0.42}, {"member": "As as an interstitial, at charge 0", "r²SCAN": -1.78, "HSE06": -1.78, "DD-PBE0": -1.65, "PBEsol": -1.46}], "agreement": {"margin": 0.05, "all methods": {"on_each_member's_sign": {"agree": 6, "disagree": 0}, "on_each_pair's_order": {"agree": 11, "disagree": 1, "too_close_to_tell": 3}}, "HSE06 against r²SCAN": {"on_each_member's_sign": {"agree": 6, "disagree": 0}, "on_each_pair's_order": {"agree": 11, "disagree": 0, "too_close_to_tell": 4}, "mean_difference": -0.01, "mean_absolute_difference_as_percent_of_the_mean_size": 2.8, "mean_absolute_difference_in_changes_between_members_as_percent_of_their_mean_size": 5.8}, "DD-PBE0 against r²SCAN": {"on_each_member's_sign": {"agree": 6, "disagree": 0}, "on_each_pair's_order": {"agree": 11, "disagree": 0, "too_close_to_tell": 4}, "mean_difference": 0.0383, "mean_absolute_difference_as_percent_of_the_mean_size": 5.8, "mean_absolute_difference_in_changes_between_members_as_percent_of_their_mean_size": 10.3}, "PBEsol against r²SCAN": {"on_each_member's_sign": {"agree": 6, "disagree": 0}, "on_each_pair's_order": {"agree": 11, "disagree": 0, "too_close_to_tell": 4}, "mean_difference": 0.113, "mean_absolute_difference_as_percent_of_the_mean_size": 15.8, "mean_absolute_difference_in_changes_between_members_as_percent_of_their_mean_size": 20.0}}}]}